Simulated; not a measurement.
{"formula": "MnCu7Zn4", "space_group": "P-1", "property": "altermagnetism and spin splitting", "method": {"name": "r²SCAN", "program": "dft", "known_error": "Its classing of a given order agreed with a second analysis for all 137 antiferromagnets in our tests, so it is as sure as the calculated order and structure."}, "notes": ["The remaining notes are on the crystal's structure and ground state.", "r²SCAN can give a metal moments that are too large, or that the real one lacks, and can choose the wrong order."], "values": {"is_altermagnet": false, "largest_spin_moment_within_a_sphere_μB": 3.86}, "structure": {"cell": {"a": 4.54, "b": 5.155, "c": 6.824, "alpha": 101.23, "beta": 107.91, "gamma": 89.87}, "sites": [["Mn", "1a", 0, 0, 0], ["Cu", "1c", 0, 0.5, 0], ["Cu", "2i", 0.1677, 0.9187, 0.6652], ["Cu", "2i", 0.3328, 0.3311, 0.334], ["Cu", "2i", 0.5001, 0.25, 0.0013], ["Zn", "2i", 0.1695, 0.4263, 0.6743], ["Zn", "2i", 0.3359, 0.8291, 0.333]], "relaxed_in": "r²SCAN", "starting_structure": "a calculated one from the Alexandria database"}, "ground_state": {"method": "r²SCAN", "program": "dft", "energy_above_hull_meV_per_atom": 23, "magnetic_order": "antiferromagnetic"}, "notes_on_the_results": {"notes": ["In the calculated order, spins are parallel out to 4.54 Å, and opposed in all of the Mn–Mn pairs at 5.15 Å and in none at 6.82 Å. The real crystal's pattern can be another.", "It isn't an altermagnet, since a translation takes one spin's atoms to the other's, which makes the two spins' bands the same at every k-point. None of the orders that were searched is one."]}}